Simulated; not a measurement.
{"subject": "β-Ga₂O₃ with Al on 8.33% of the Ga sites (3.2×10²¹ cm⁻³)", "series": ["Dopants on 8.33% of the Ga sites of β-Ga₂O₃ (3.2×10²¹ cm⁻³)", "Al on Ga in β-Ga₂O₃"], "host": {"name": "β-Ga₂O₃", "space_group": "C2/m", "conventional_vectors_ang": {"a": [12.256, 0.0, 0.005], "b": [0.0, 3.04, 0.0], "c": [-1.389, 0.0, 5.641]}, "about": "Its lattice was relaxed beforehand in our DFT code, with r²SCAN.", "conduction_edge_at": "Γ", "valence_edge_at": "a point 0.70 Å⁻¹ from Γ"}, "cell": {"about": "One neutral dopant in a periodic cell with the undoped lattice, so the dopants form an ordered array, all of them substitutional, with no pairs, clusters or compensating defects. It doesn't show whether so much can be dissolved, or how much of it would be active in a real sample. In particular, one neutral dopant can't form a negative DX centre by taking another's electron.", "formula": "Ga11O18Al", "nearest_dopants_apart_ang": 5.8, "vectors_ang": [[-1.389, 0.0, 5.641], [6.128, 4.56, 0.002], [-6.128, 4.56, -0.002]]}, "structure": {"method": "r²SCAN in VASP 6.6.1 (our patched build), on a k-mesh of 4×4×4, shifted off Γ, with our own optimiser. PBEsol first relaxed 12 starts with no symmetry in a cell of 60 atoms: the dopant on each of the 2 distinct sites, and on the best one or two, with its neighbours moved out or in, with a bond broken in either of two ways, and shaken. r²SCAN then relaxed the lowest few there, each with the symmetry that it nearly had, and the best once more with no symmetry and a bond stretched. The lowest, and up to three others that might be lower at this concentration, were then relaxed in this cell. A form with less symmetry is taken only if it's lower by about 0.03 eV. In r²SCAN, a dopant whose valence differs from the replaced atom's began with a moment, and unless one is given lost it, or was lower without it. A hybrid's own relaxation, which wasn't run, might trap a carrier that this leaves free.", "site": "Ga 4i, beside 6 O", "point_group": "m", "keeps_the_site's_symmetry": true, "dopant's_move_ang": 0.03, "bonds_ang": ["O 1.884", "O 1.886", "O 1.886", "O 1.953", "O 2.007", "O 2.007"], "the_replaced_atom's_bonds_ang": ["O 1.938", "O 1.945", "O 1.945", "O 2.012", "O 2.073", "O 2.073"], "atoms_near_the_dopant_ang": ["Al 0.000 0.000 0.000", "O 1.853 0.000 0.341", "O -0.327 1.456 1.154", "O -0.327 -1.456 1.154", "O -1.847 0.000 -0.635", "O 0.169 1.467 -1.358", "O 0.169 -1.467 -1.358"], "other_forms": [{"energy_over_it_eV": 0.07, "site": "Ga 4i, beside 4 O", "point_group": "m", "keeps_the_site's_symmetry": true, "dopant's_move_ang": 0.0, "bonds_ang": ["O 1.768", "O 1.768", "O 1.776", "O 1.809"]}], "notes": ["Another site or form lies close, and the other methods might prefer it."]}, "lattice_strain": {"method": "r²SCAN in VASP 6.6.1 (our patched build): the doped cell's stress, less the undoped cell's and corrected for the plane waves' cutoff and the forces left on its atoms, over the host's stiffness. This is the strain that would free the cell, to first order, averaged over the dopant's orientations. It includes the free carriers' own effect. The bands below are at the undoped lattice, and the gap's further change is the undoped host's under this strain, in r²SCAN.", "known_error": "Against measured lattices, for 17 dopants in Si, Ge, diamond, GaAs, GaSb and two oxides, the median error in the strain over the dopants' density was 0.25 Å³, or 9%, with every sign right, which passed our check. In those oxides, Nb's in SrTiO₃ was 1% too large, and Sn's in In₂O₃ 37% too small. It has no layered host.", "mean_linear_strain_percent": -0.381, "by_axis_percent": {"along a": -0.405, "along b": -0.445, "normal to a and b": -0.292}, "linear_strain_over_the_dopants'_density_ang3": -1.2, "gap's_further_change_eV": 0.09}, "bands": {"method": "Each method is a self-consistent run in VASP 6.6.1 (our patched build) on the structure above, with a Gaussian smearing of 0.08 eV and no spin–orbit coupling. Our own script unfolds its orbitals by projecting them on the host's Bloch states. A doped cell's band edge is where most of the weight of the host's edge state has gone, so the dopant's own states may lie in the gap beyond it. Where the dopant splits degenerate states, an edge or valley is the mean of those that fold onto one k-point of the cell. Changes are from the same cell with no dopant, and an edge's own shift is against the mean potential at the cores of the host's atoms beyond the dopant's neighbours. A share on an atom is that of the weight within all the atoms' spheres. Carriers count as free where over half of their orbital (or 35%, if that gives a whole number of them) lies on the host's few states nearest the edge, or nearly all on its nearest dozen, and the edge itself holds some. Two filled orbitals that share one such state evenly count as one. The plane waves reach 430 eV, with the PAW files Al_GW, Ga_d_GW and O_GW. The array folds host states near the conduction edge onto each other, and the dopant's self-consistent potential mixes them. The scattering potential is the root-mean-square matrix element between those that first become nearly level, about 1.74 eV from the edge and 0.87 Å⁻¹ apart, times the cell's volume. Where a second band is nearly level at the same wavevector, the mean includes the element with it too, which may be zero by symmetry. In the Born approximation the rate of scattering between them goes as its square. It isn't a mobility, and says nothing of scattering between other states. It's left out where the dopant mixes them strongly with further levels.", "known_error": "For 11 isovalent dopants in tetrahedral hosts and In₂O₃, HSE06's change of gap, with the lattice free, always had the measured sign, and a median error of 0.02 eV, or 18% (15 to 34% in the meta-GGAs). It missed our check on the differences between one host's dopants. In our tests on F in ZnO and Al in Si, a cutoff of 620 eV with finer grids moved the meta-GGAs' change of gap, Fermi level and mass by at most 1%. For Al in 54 atoms of Si, a finer k-mesh moved HSE06's by 3%, 1% and under 1%. The array's shape matters. For 147 dopants in two shapes of cell, scaled to one concentration, r²SCAN's change of gap differed by a median of 0.012 eV (28% of it), and for one in ten by over 0.04 eV, or more than its own size. ", "HSE06, a screened hybrid": {"k_mesh": "3×3×3, through Γ", "spin": "It was run without spin.", "outcome": "It gives no free carriers.", "undoped_gap_eV": 4.151, "gap_change_eV": 0.049, "conduction_edge": {"shift_eV": 0.093, "weight_kept_percent": 99, "on_the_dopant_percent": 2.1}, "valence_edge": {"shift_eV": 0.044, "weight_kept_percent": 98, "on_the_dopant_percent": 0.1}, "gap_between_the_cell's_filled_and_empty_bands_at_the_k_points_run_eV": 4.2, "conduction_band_at_the_level_that_one_electron_for_each_dopant_would_reach": {"slope_over_the_undoped_band's": 0.98, "with_only_the_seven_nearest_put_down_to_the_array": 0.98, "with_the_array's_own_slowing": 0.97, "weight_kept_percent": 98, "on_the_dopant_percent": 1.2, "mostly_in_its_shell": "s", "on_the_replaced_atom_when_undoped_percent": 4.1}, "scattering_potential_for_electrons_eV_ang3": 22.0}, "r²SCAN, a meta-GGA": {"k_mesh": "6×6×6, shifted off Γ", "spin": "It was run without spin.", "outcome": "It gives no free carriers.", "undoped_gap_eV": 2.965, "gap_change_eV": 0.055, "conduction_edge": {"shift_eV": 0.095, "weight_kept_percent": 99, "on_the_dopant_percent": 2.0}, "valence_edge": {"shift_eV": 0.04, "weight_kept_percent": 98, "on_the_dopant_percent": 0.1}, "gap_between_the_cell's_filled_and_empty_bands_at_the_k_points_run_eV": 3.02, "conduction_band_at_the_level_that_one_electron_for_each_dopant_would_reach": {"slope_over_the_undoped_band's": 0.98, "with_only_the_seven_nearest_put_down_to_the_array": 0.98, "with_the_array's_own_slowing": 0.97, "weight_kept_percent": 98, "on_the_dopant_percent": 1.0, "mostly_in_its_shell": "s", "on_the_replaced_atom_when_undoped_percent": 4.0}, "scattering_potential_for_electrons_eV_ang3": 21.0}, "TASK, a meta-GGA made for band gaps": {"k_mesh": "6×6×6, shifted off Γ", "spin": "It was run without spin.", "outcome": "It gives no free carriers.", "undoped_gap_eV": 4.06, "gap_change_eV": 0.064, "conduction_edge": {"shift_eV": 0.111, "weight_kept_percent": 99, "on_the_dopant_percent": 1.5}, "valence_edge": {"shift_eV": 0.046, "weight_kept_percent": 98, "on_the_dopant_percent": 0.1}, "gap_between_the_cell's_filled_and_empty_bands_at_the_k_points_run_eV": 4.125, "conduction_band_at_the_level_that_one_electron_for_each_dopant_would_reach": {"slope_over_the_undoped_band's": 0.98, "with_only_the_seven_nearest_put_down_to_the_array": 0.97, "with_the_array's_own_slowing": 0.97, "weight_kept_percent": 98, "on_the_dopant_percent": 0.8, "mostly_in_its_shell": "s", "on_the_replaced_atom_when_undoped_percent": 4.1}, "scattering_potential_for_electrons_eV_ang3": 24.0}, "LAK, a meta-GGA made for gaps and bonding": {"k_mesh": "6×6×6, shifted off Γ", "spin": "It was run without spin.", "outcome": "It gives no free carriers.", "undoped_gap_eV": 3.246, "gap_change_eV": 0.044, "conduction_edge": {"shift_eV": 0.088, "weight_kept_percent": 99, "on_the_dopant_percent": 2.1}, "valence_edge": {"shift_eV": 0.043, "weight_kept_percent": 98, "on_the_dopant_percent": 0.1}, "gap_between_the_cell's_filled_and_empty_bands_at_the_k_points_run_eV": 3.29, "conduction_band_at_the_level_that_one_electron_for_each_dopant_would_reach": {"slope_over_the_undoped_band's": 0.98, "with_only_the_seven_nearest_put_down_to_the_array": 0.98, "with_the_array's_own_slowing": 0.97, "weight_kept_percent": 98, "on_the_dopant_percent": 1.1, "mostly_in_its_shell": "s", "on_the_replaced_atom_when_undoped_percent": 4.0}, "scattering_potential_for_electrons_eV_ang3": 22.0}, "agreement": "The methods agree on the number of free carriers. At the undoped lattice the gap widens in HSE06, r²SCAN, TASK and LAK."}, "run_times": ["PBEsol relaxation of a doped cell in VASP, 12 runs (60 atoms): 148 to 649 s each on 8 vCPUs (AMD EPYC, Intel Xeon).", "r²SCAN relaxation of a doped cell in VASP, 3 runs (60 atoms): 1,449 to 2,440 s each on 32 vCPUs (AMD EPYC).", "r²SCAN relaxation of a doped cell in VASP, 2 runs (30 atoms): 879 to 1,351 s each on 16 vCPUs (AMD EPYC, Intel Xeon).", "r²SCAN stress of the doped cell in VASP (30 atoms): 1,969 s on 16 vCPUs (Intel Xeon).", "r²SCAN stress of the undoped cell in VASP (30 atoms): 1,010 s on 16 vCPUs (AMD EPYC).", "r²SCAN bands of the doped cell in VASP (30 atoms): 590 s on 16 vCPUs (AMD EPYC).", "r²SCAN bands of the undoped cell in VASP (30 atoms): 907 s on 16 vCPUs (AMD EPYC).", "TASK bands of the doped cell in VASP (30 atoms): 854 s on 16 vCPUs (AMD EPYC).", "TASK bands of the undoped cell in VASP (30 atoms): 1,101 s on 16 vCPUs (AMD EPYC).", "LAK bands of the doped cell in VASP (30 atoms): 1,320 s on 16 vCPUs (Intel Xeon).", "LAK bands of the undoped cell in VASP (30 atoms): 1,104 s on 16 vCPUs (AMD EPYC).", "HSE06 bands of the doped cell in VASP (30 atoms): 4,165 s on 32 vCPUs (AMD EPYC).", "HSE06 bands of the undoped cell in VASP (30 atoms): 2,550 s on 32 vCPUs (AMD EPYC)."]}